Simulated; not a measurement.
{"formula": "Cd2Ti3O8", "space_group": "C2/m", "property": "spin–orbit splittings at the band edges", "method": {"name": "r²SCAN with spin–orbit coupling", "program": "dft", "known_error": "In our tests on 11 semiconductors with no atom heavier than tellurium, r²SCAN's split-off energies were typically 5% under the measured ones (in Carrier and Wei, arXiv:cond-mat/0403409), while its gaps are usually too narrow, and its spin splittings have had only one test against measurement (Sakano et al., arXiv:1205.3005)."}, "notes": ["The bands, and so the gap, were made self-consistent with spin–orbit coupling, with no atom moved.", "The crystal has an inversion, which with time reversal keeps every level twofold, so no band's spins are split.", "Coordinates of k are in the reciprocal axes of the conventional cell.", "The remaining notes are on the crystal's structure and ground state.", "The gap in r²SCAN is typically 20 to 30% too narrow, by our tests."], "structure": {"cell": {"a": 10.965, "b": 6.047, "c": 5.06, "beta": 111.31}, "sites": [["Cd", "4i", 0.279, 0, 0.8384], ["Ti", "2a", 0, 0, 0], ["Ti", "4h", 0, 0.2664, 0.5], ["O", "4i", 0.1001, 0, 0.4085], ["O", "4i", 0.3963, 0, 0.5521], ["O", "8j", 0.1055, 0.2218, 0.8973]], "relaxed_in": "r²SCAN", "starting_structure": "a calculated one from the Alexandria database"}, "values": {"r²SCAN_gap_without_the_coupling_eV": 2.95, "r²SCAN_gap_with_the_coupling_eV": 2.95, "valence_top_at": "near k = (0.25, 0, 0.21)", "conduction_bottom_at": "zone-boundary point k = (1, 0, 0)", "valence_spin_splitting_meV": 0, "valence_spin_splitting_coefficient_α_eV_Å": 0, "conduction_spin_splitting_meV": 0, "conduction_spin_splitting_coefficient_α_eV_Å": 0}, "ground_state": {"method": "r²SCAN", "program": "dft", "energy_above_hull_meV_per_atom": 12, "magnetic_order": "none"}, "notes_on_the_results": {"notes": ["Without the coupling, neither edge is a threefold level that lies clear of the other bands, so no split-off energy is given."]}, "run_times": {"this_property": ["r²SCAN+SOC single point with band energies (13 atoms, 60 k-points, with a search for the band edges over many further k-points): 7 s on 16 vCPUs (AMD EPYC)."]}}